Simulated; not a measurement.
{"formula": "MnNi3", "space_group": "Pmmm", "property": "relaxed structure and formation energy", "method": {"name": "r²SCAN", "program": "dft", "known_error": "On magnetic metals in our tests, it missed measured formation enthalpies by 0.08 eV per atom and volumes by 2% on average. Its competing phases and elements may have used any of our builds. Put on one zero, their energies agreed within 0.13 meV per atom in nine of ten, but about one magnetic run in fifty ended in another state."}, "notes": ["A learned potential took the relaxation's first steps, and DFT finished it. No distortion of lower symmetry was looked for, except any that an order of spins or orbitals brings, so the crystal may be unstable against one.", "The hull is built from a list of measured and predicted phases of these elements, in the same method. Most of those were relaxed by a learned potential and then loosely by DFT, which in a few left the potential's cell as it was.", "In our tests the cohesive energies of 22 transition metals missed by 0.4 eV per atom on average, and a compound carries its elements' errors in proportion.", "The states at the Fermi level are averaged over about 0.1 eV.", "A label such as Ni1 counts that element's sites, in the structure's order.", "The formation energy is relative to antiferromagnetic δ-Mn (lower in r²SCAN than its usual form) and ferromagnetic fcc Ni.", "r²SCAN can give a metal moments that are too large, or that the real one lacks, and can choose the wrong order."], "structure": {"cell": {"a": 2.581, "b": 3.432, "c": 5.096}, "sites": [["Mn", "1a", 0, 0, 0], ["Ni", "1c", 0, 0, 0.5], ["Ni", "2t", 0.5, 0.5, 0.2621]], "relaxed_in": "r²SCAN", "before_relaxation": {"source": "a calculated one from the Alexandria database", "space_group": "Pmmm", "cell": {"a": 2.584, "b": 3.485, "c": 5.099}, "sites": [["Mn", "1a", 0, 0, 0], ["Ni", "1c", 0, 0, 0.5], ["Ni", "2t", 0.5, 0.5, 0.2584]]}}, "values": {"formation_energy_eV_per_atom": -0.11, "energy_above_hull_meV_per_atom": 93, "cohesive_energy_eV_per_atom": 4.41, "band_gap_eV": 0.0, "states_at_fermi_level_per_eV_per_atom": 0.68, "unenhanced_sommerfeld_coefficient_mJ_per_K2_per_mol_of_atoms": 1.61, "density_g_per_cm3": 8.5, "volume_Å3_per_atom": 11.28, "magnetic_order": "ferromagnetic", "kind_of_order_is_decided_in_this_method": true, "net_moment_μB_per_formula_unit": 5.6, "dimensions_of_bonding": 3, "is_polar": false, "nearest_neighbours_Å": {"Ni–Ni": 2.42, "Mn–Ni": 2.53}, "neighbours": {"Mn": "10 Ni (8 at 2.53 and 2 at 2.55 Å) and 2 Mn at 2.58 Å [cuboctahedron]", "Ni1": "10 Ni (8 at 2.47 and 2 at 2.58 Å) and 2 Mn at 2.55 Å [cuboctahedron]", "Ni2": "8 Ni at 2.42 to 2.67 Å and 4 Mn at 2.53 Å [cuboctahedron]"}, "lowest_mixture_of_other_formulas": [{"formula": "MnNi5", "space_group": "Cmmm", "share_of_atoms": 0.75, "formation_energy_eV_per_atom": -0.129, "structure_is_from": "Alexandria"}, {"formula": "MnNi", "space_group": "Pm-3m", "share_of_atoms": 0.25, "formation_energy_eV_per_atom": -0.292, "structure_is_from": "the Materials Project"}], "energy_above_that_mixture_meV_per_atom": 60}, "measured": ["Measured on Ni3Mn (ordered fcc, Pm-3m): band gap 0 eV (metallic, no gap).", "Measured on Ni3Mn (Cu3Au type, Pm-3m): saturation moment per atom 1.1 μB (0 K, ordered state).", "Measured on Ni3Mn (Cu3Au type, Pm-3m): saturation moment per atom 1.1 μB (0 K, ordered).", "Measured on MnNi3 (Pm-3m): volume 11.60 Å³/atom (diffraction)."], "notes_on_the_results": {"notes": ["The crystal lies 93 meV per atom above another structure of this formula, a measured one (COD 1523338) in space group Pm-3m. That structure has a formation energy of −0.203 eV per atom and 11.2 Å³ per atom, and is listed with 4 atoms in its primitive cell. On its own mesh of k-points, that structure's gap is zero in r²SCAN."]}, "run_times": {"relaxation_and_ground_state": ["The learned potential PET-OMat, first guess at the structure, which DFT may not use (4 atoms): 11 s on 4 vCPUs (AMD EPYC).", "r²SCAN single point, 13 runs (spin-polarised): from 10 s (4 atoms, 720 k-points, light settings) to 55 s (8 atoms, 352 k-points, light settings) on 4 vCPUs (Intel Xeon), summing to 5.2 min.", "r²SCAN single point, 4 runs (spin-polarised): from 12 s (16 atoms, 180 k-points, light settings) to 26 s (16 atoms, 192 k-points, light settings) on 16 vCPUs, summing to 77 s.", "r²SCAN relaxation, 5 runs (spin-polarised): from 8 s (4 atoms, 800 k-points, 7 steps) to 51 s (16 atoms, 216 k-points, 6 steps) on 16 vCPUs, summing to 1.8 min.", "r²SCAN single point, 2 runs (8 atoms, spin-polarised, light settings): 42 s (350 k-points) and 44 s (384 k-points) on 4 vCPUs (Intel Xeon).", "r²SCAN single point with band energies (4 atoms, 4,536 k-points, bands at 744 k-points, spin-polarised): 21 s on 16 vCPUs (Intel Xeon).", "Together these used 83 vCPU-minutes."]}}